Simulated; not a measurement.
{"formula": "PdAu2Sn6", "space_group": "C2/m", "property": "electric field gradients and quadrupole couplings", "method": {"name": "r²SCAN", "program": "our DFT code", "known_error": "These runs use's own PAW data, which differ from the ground state's."}, "notes": ["The gradients are for atoms at rest. Vzz is the tensor's principal value of largest size. A coupling is the size of eQVzz/h, for the isotope's tabulated quadrupole moment Q (Stone, IAEA, INDC(NDS)-0833, 2021). A site's number counts its element's sites in the structure's order.", "Spin–orbit coupling is left out, which can move the gradients at and beside Au and Sn. In our tests it moved some heavy elements' by next to nothing, and Bi's in Bi₂Se₃ by over half.", "The remaining notes are on the crystal's structure and ground state.", "r²SCAN puts grey tin, the reference for Sn, about 0.1 eV per atom too far below white tin, the metal (against the real difference in Mehl et al., arXiv:2010.07168). So a metal's formation energy can be about 0.1 eV too high for each Sn atom, as our fit to measured intermetallics also finds, with a wide scatter. That changes its energy above the hull only where elemental Sn is a competing phase."], "caution": "Some of these results are doubtful; see the notes after them.", "values": {"sites": {"Pd": {"Vzz_1e21_V_per_m2": -4.07, "asymmetry": 0.21, "isotope": "105Pd", "quadrupole_coupling_size_MHz": 65.0, "highest_NQR_line_MHz": 19.3}, "Au": {"Vzz_1e21_V_per_m2": 4.75, "asymmetry": 0.08, "Vzz_axis": "at 57° to its shortest bond (to Sn)", "isotope": "197Au", "quadrupole_coupling_size_MHz": 62.8, "highest_NQR_line_MHz": 31.5}, "Sn1": {"Vzz_1e21_V_per_m2": -14.9, "asymmetry": 0.62}, "Sn2": {"Vzz_1e21_V_per_m2": 9.17, "asymmetry": 0.77}, "Sn3": {"Vzz_1e21_V_per_m2": 7.27, "asymmetry": 0.72}}}, "structure": {"cell": {"a": 13.288, "b": 4.896, "c": 9.402, "beta": 129.89}, "sites": [["Pd", "2a", 0, 0, 0], ["Au", "4i", 0.1521, 0, 0.5794], ["Sn", "4i", 0.0718, 0, 0.7864], ["Sn", "4i", 0.2327, 0, 0.3604], ["Sn", "4i", 0.3736, 0, 0.9785]], "relaxed_in": "r²SCAN", "starting_structure": "a calculated one from the Alexandria database"}, "ground_state": {"method": "r²SCAN", "program": "our DFT code", "energy_above_hull_meV_per_atom": 104, "magnetic_order": "none"}, "notes_on_the_results": {"notes": ["By Löwdin's projections in our DFT code, Au's d orbitals hold 9.61 electrons, and dxy + dx²−y² − (dxz + dyz)/2 − dz² is −0.02, with z along the axis of Vzz. These counts move charge from anions to cations, so they compare only between sites with like neighbours, and to about 0.03 electron. A positive imbalance makes Vzz more positive, but uneven p orbitals, which aren't counted, often outweigh it.", "The gradient at Pd is what is left of large parts that cancel. In our repeats of gradients over 0.3 × 10²¹ V/m² that passed our other checks, our DFT code's and VASP's sizes differed by over a quarter at 3 of 36 sites of Pd.", "The gradient at Au is less sure than the known error says. Those of linear gold(I) were 11 to 38% too small, and those of square-planar gold(III) up to 1.9 mm/s off, most of all where the measured one is near zero.", "At Pd, Sn1, Sn2 and Sn3, a coarser mesh of k-points may change the gradient by up to a quarter, or by 0.04 × 10²¹ V/m² where it is small."]}, "run_times": {"this_property": ["Our DFT code, r²SCAN single point with electric field gradients (9 atoms, 1,728 k-points): 47 s on 16 vCPUs (Intel Xeon).", "Our DFT code, r²SCAN single point with electric field gradients on a coarser k-mesh as a check (9 atoms, 900 k-points): 2.7 min on 4 vCPUs (Intel Xeon).", "Our DFT code, r²SCAN single point (9 atoms, 400 k-points): 10 s on 16 vCPUs (AMD EPYC).", "Together these used 26 vCPU-minutes."]}}